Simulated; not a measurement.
{"formula": "MoPt6Zn", "space_group": "P4/mmm", "property": "optical response and colour of a metal", "method": {"name": "r²SCAN", "program": "dft", "known_error": "In our tests on 21 metals, its reflectance near 633 nm missed the measured one by 4 percentage points in the median, but by 19 to 28 in copper, TiN and AuAl₂, and in an earlier test by 38 in VN."}, "notes": ["The spectrum is that of independent particles, without local fields or spin–orbit coupling. The free electrons' damping isn't calculated, but taken as 0.1 eV. The transitions between bands are smeared by 0.1 eV, and their lifetimes, which would smooth peaks and dips, are left out.", "A reflectance is a flat surface's at normal incidence, and the colour is that of its mirror reflection in daylight. They and ε are means over polarisations. The film is free-standing and has that mean ε, and the sunlight is AM1.5G. The sphere is far smaller than the wavelength, and a value for a range is a mean over photon energy.", "The lowest plasmon is taken as the first energy at which ε₁ rises through zero with an ε₂ under 2, or under 5 if that zero is sharp."], "caution": "The crystal's structure or ground state is in some doubt; see the notes after the results.", "values": {"unscreened_plasma_energy_of_free_electrons_eV": 3.21, "least_unscreened_plasma_energy_over_polarisations_eV": 2.82, "polarisation_of_plasmon_and_onset": "across c", "lowest_plasmon_eV": null, "interband_onset_eV": null, "reflectance_percent": {"450 nm": 70, "550 nm": 67, "633 nm": 67, "650 nm": 67}, "permittivity_at_633_nm": {"ε1": -0.99, "ε2": 48}, "interband_ε2": {"0.5 eV": 65, "0.75 eV": 69, "1 eV": 59, "1.25 eV": 55, "1.5 eV": 47, "2 eV": 47, "3 eV": 20, "5 eV": 6.6}, "plasmonic_quality_−ε1/ε2_at_633_nm": 0.02, "colour_CIELAB": {"L*": 86, "a*": 1, "b*": -2, "C*": 2}, "sunlight_absorbed_by_an_opaque_piece_percent": 33, "daylight_through_a_10_nm_film_percent": 9, "width_of_hyperbolic_range_eV": 0.0, "absorption_of_a_small_sphere_in_water_um2_per_um3": {"400 to 700 nm": 7.5, "700 to 1350 nm": 2.6}, "mean_interband_ε2_from_800_to_2500_nm": 60}, "structure": {"cell": {"a": 5.549, "c": 3.9}, "sites": [["Mo", "1a", 0, 0, 0], ["Pt", "2f", 0, 0.5, 0], ["Pt", "4k", 0.2456, 0.2456, 0.5], ["Zn", "1c", 0.5, 0.5, 0]], "relaxed_in": "r²SCAN", "starting_structure": "a guess, made by putting other elements into another crystal's structure, and relaxing or resizing it with learned potentials"}, "ground_state": {"method": "r²SCAN", "program": "dft", "energy_above_hull_meV_per_atom": 0, "magnetic_order": "none"}, "notes_on_the_results": {"notes": ["The free electrons' plasma energy is 3.21 eV (3.4 across c and 2.8 along c). The plasmon is given for light polarised across c, where the crystal conducts best. That polarisation's ε₁ first rises through zero at 0.37 eV, but with an ε₂ of 88 that is too damped to count as a plasmon. That polarisation has no plasmon up to 24 eV.", "Up to 8 eV, the mean ε₂ of the transitions between bands has a local peak of 74 at 0.6 eV. For light polarised across c, the ε₂ of the transitions between bands is already over 1 at 0.3 eV, the lowest energy that is looked at, so no onset is given.", "At 633 nm, by axis, ε is −3.5 + 50i across c and 4.1 + 45i along c. Depending on the polarisation, it reflects 68% across c and 65% along c, a contrast of 4 points by the unrounded values.", "The absorption of a small sphere of it in water has no strong, clear peak between 0.5 and 5 eV, but rises to 81 μm² per μm³ by 5 eV. The sphere's plasmon needs ε₁ near −3.5 and a small ε₂.", "From 1.90 eV to 2.25 eV, ε₁ is negative for one polarisation and positive for another, and that is the widest of several such stretches. But to count as hyperbolic it has to be larger in size than ε₂ in both, and no such range is 0.05 eV wide. Within that stretch it comes nearest at 1.97 eV, where ε is −4.1 + 50i across c and 3.7 + 45i along c.", "The remaining notes are on the crystal's structure and ground state.", "Learned potentials relaxed some other structures of this formula and put them higher, and DFT didn't calculate them, so one may still be lower."]}, "run_times": {"this_property": ["r²SCAN single point with independent-particle optics (8 atoms, 504 k-points, 252-point k-mesh for the optics, 141 bands, k·p interpolation between the k-points): 57 s on 4 vCPUs (AMD EPYC)."]}}